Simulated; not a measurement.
{"formula": "V2Cr2C3", "space_group": "C2/m", "property": "magnetic ordering temperature, exchange couplings and magnons", "method": {"name": "r²SCAN linear response, with a classical Monte Carlo", "program": "The DFT code and UppASD 6.0.2"}, "notes": ["The spins are turned slightly, with all the electrons free to relax, and the energy is mapped on E = −Σ J e·e over pairs of unit vectors, so a positive J favours parallel spins.", "The model leaves out anisotropy, which can hold a collinear order against a small gain.", "The Curie–Weiss temperature is much rougher than an ordering temperature, and can have the wrong sign where couplings compete.", "A coupling's neighbours are the number of such pairs that an atom of its first site has, on average.", "The remaining notes are on the crystal's structure and ground state.", "r²SCAN puts the magnetic metals Cr, Fe and Co too low in energy beside many of their compounds, so one that has been made can seem unstable, most of all where that element is among its competing phases.", "r²SCAN can give a metal moments that are too large, or that the real one lacks, and can choose the wrong order."], "caution": "Some of these results are doubtful; see the notes after them.", "values": {"neel_temperature_K": null, "mean_field_temperature_K": null, "curie_weiss_temperature_K": -301, "model_keeps_the_order": false, "magnon_bandwidth_meV": null, "mean_spins_with_what_they_induce_μB": {"Cr": 1.52}, "chief_couplings": [{"pair": "Cr–Cr", "distance_Å": 2.72, "neighbours": 2, "spins": "opposed", "J_meV": 4.3}, {"pair": "Cr–Cr", "distance_Å": 2.91, "neighbours": 2, "spins": "parallel", "J_meV": -14.6}, {"pair": "Cr–Cr", "distance_Å": 3.24, "neighbours": 1, "spins": "opposed", "J_meV": -42.2}, {"pair": "Cr–Cr", "distance_Å": 4.06, "neighbours": 1, "spins": "opposed", "J_meV": -11.6}, {"pair": "Cr–Cr", "distance_Å": 4.94, "neighbours": 2, "spins": "opposed", "J_meV": -6.4}, {"pair": "Cr–Cr", "distance_Å": 5.79, "neighbours": 4, "spins": "parallel", "J_meV": 4.7}, {"pair": "Cr–Cr", "distance_Å": 5.83, "neighbours": 2, "spins": "parallel", "J_meV": -17.0}]}, "structure": {"cell": {"a": 9.63, "b": 2.913, "c": 5.001, "beta": 101.41}, "sites": [["V", "4i", 0.3754, 0, 0.1123], ["Cr", "4i", 0.1389, 0, 0.3634], ["C", "2a", 0, 0, 0], ["C", "4i", 0.2479, 0, 0.7474]], "relaxed_in": "r²SCAN", "starting_structure": "a calculated one from the Alexandria database"}, "ground_state": {"method": "r²SCAN", "program": "dft", "energy_above_hull_meV_per_atom": 37, "magnetic_order": "antiferromagnetic"}, "notes_on_the_results": {"notes": ["In this calculation it is a metal. The moment on V (0.13 μB) counts as induced, and not as a spin. Induced moments are by Hirshfeld's partitioning.", "All of one atom's couplings add up to: Cr +15.7 meV. In such a sum each counts as positive where it favours this order. The model fades them out between 12 and 24 Å, and each sum is of the faded ones, though the chief couplings are given whole. Couplings that aren't listed change these sums markedly. In the model, parallel spins lie 47 meV per spin above this order, with the structure held.", "Cooled in UppASD, the model ends in a spiral or canted state, 58 meV per spin below this order. That gain is 88.2% of the cooled state's energy. In that state the Cr–Cr pairs at 2.91 Å that are parallel in this order have a mean cosine of −0.22, and the Cr–Cr pairs at 5.83 Å that are parallel in this order have a mean cosine of −0.90.", "In a classical Monte Carlo (UppASD) the cooled state orders at 364 K, against 513 K in mean field. Since that state isn't the collinear order that was calculated, neither of its temperatures is given as a value. Couplings from small turns may not hold so far from the calculated order, so they suggest only that turning some spins would lower it.", "The response is on a k-mesh of 1,600 points, with a smearing of 0.1 eV.", "A metal's distant couplings converge slowly. In our test on 142 metals of up to 16 atoms, by the force theorem, a k-mesh 1.5 times as fine, with the couplings faded out by 36 Å, changed the mean-field temperature by a median 1%. It changed those stiffnesses and magnon speeds that we would give as values by a median 3%, and one in ten by over 14%, and it reversed the order's stability against small turns in 9 of the metals."]}, "run_times": {"this_property": ["r²SCAN single point (7 atoms, 225 k-points, spin-polarised, light settings): 11 s on 4 vCPUs (AMD EPYC).", "r²SCAN single point with exchange couplings (7 atoms, 1,600 k-points, spin-polarised): 38 min on 16 vCPUs (Intel Xeon).", "UppASD, classical Heisenberg Monte Carlo temperature scan with the model's ground state (2 spins and 1,684 couplings per cell, supercells of some thousands of spins): 6.9 min on 4 vCPUs (AMD EPYC).", "Together these used 11 vCPU-hours."]}}